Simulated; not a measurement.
{"formula": "Ca2In3", "space_group": "Fdd2", "property": "optical response and colour of a metal", "method": {"name": "r²SCAN", "program": "dft", "known_error": "In our tests on 21 metals, its reflectance near 633 nm missed the measured one by 4 percentage points in the median, but by 19 to 28 in copper, TiN and AuAl₂, and in an earlier test by 38 in VN."}, "notes": ["The spectrum is that of independent particles, without local fields or spin–orbit coupling. The free electrons' damping isn't calculated, but taken as 0.1 eV. The transitions between bands are smeared by 0.1 eV, and their lifetimes, which would smooth peaks and dips, are left out.", "A reflectance is a flat surface's at normal incidence, and the colour is that of its mirror reflection in daylight. They and ε are means over polarisations. The film is free-standing and has that mean ε, and the sunlight is AM1.5G. The sphere is far smaller than the wavelength, and a value for a range is a mean over photon energy.", "The lowest plasmon is taken as the first energy at which ε₁ rises through zero with an ε₂ under 2, or under 5 if that zero is sharp. The strongest peak of energy loss can lie far higher. Over 8 eV ε₁ often grazes zero, so the plasmon can be many eV wide, and another zero could have counted. Its energy hasn't been tested against measurement."], "structure": {"cell": {"a": 10.978, "b": 16.061, "c": 6.427}, "sites": [["Ca", "16b", 0.075, 0.1964, 0], ["In", "8a", 0, 0, 0.1678], ["In", "16b", 0.0684, 0.1195, 0.5161]], "relaxed_in": "r²SCAN", "starting_structure": "a guess, made by putting other elements into a known structure and scaling its cell"}, "values": {"unscreened_plasma_energy_of_free_electrons_eV": 3.18, "least_unscreened_plasma_energy_over_polarisations_eV": 2.81, "polarisation_of_plasmon_and_onset": "along a", "lowest_plasmon_eV": 11.13, "interband_onset_eV": null, "reflectance_percent": {"450 nm": 55, "550 nm": 68, "633 nm": 70, "650 nm": 70}, "permittivity_at_633_nm": {"ε1": -14, "ε2": 20}, "interband_ε2": {"0.5 eV": 70, "0.75 eV": 49, "1 eV": 45, "1.25 eV": 39, "1.5 eV": 33, "2 eV": 19, "3 eV": 10, "5 eV": 4.6}, "plasmonic_quality_−ε1/ε2_at_633_nm": 0.67, "colour_CIELAB": {"L*": 85, "a*": -1, "b*": 10, "C*": 10}, "sunlight_absorbed_by_an_opaque_piece_percent": 35, "daylight_through_a_10_nm_film_percent": 27, "width_of_hyperbolic_range_eV": 0.0, "absorption_of_a_small_sphere_in_water_um2_per_um3": {"400 to 700 nm": 19, "700 to 1350 nm": 3.9}, "mean_interband_ε2_from_800_to_2500_nm": 46}, "ground_state": {"method": "r²SCAN", "program": "dft", "energy_above_hull_meV_per_atom": 60, "magnetic_order": "none"}, "notes_on_the_results": {"notes": ["The free electrons' plasma energy is 3.18 eV (3.7 along a, 2.8 along b and 3.0 along c). The plasmon is given for light polarised along a, where the crystal conducts best. With the transitions between bands, the lowest plasmon lies at 11.13 eV, where that polarisation's ε₁ rises through zero and ε₂, with the free electrons' part, is 0.17.", "For light polarised along a, the ε₂ of the transitions between bands is already over 1 at 0.3 eV, the lowest energy that is looked at, so no onset is given. A clear window, in which it stays under 1 just above the plasmon, is looked for only where the plasmon lies under 5 eV.", "At 633 nm, by axis, ε is −18 + 18i along a, −16 + 19i along b and −7.2 + 24i along c. Depending on the polarisation, it reflects 74% along a, 72% along b and 63% along c, a contrast of 11 points.", "The absorption of a small sphere of it in water has no strong, clear peak between 0.5 and 5 eV, but rises to 118 μm² per μm³ by 5 eV. The sphere's plasmon needs ε₁ near −3.5 and a small ε₂.", "From 0.31 eV to 1.76 eV, ε₁ is negative for one polarisation and positive for another. But to count as hyperbolic it has to be larger in size than ε₂ in both, and no such range is 0.05 eV wide. Within that stretch it comes nearest at 0.76 eV, where ε is −16 + 61i along a, 8.7 + 54i along b and 10 + 38i along c."]}, "run_times": {"this_property": ["r²SCAN single point with independent-particle optics (10 atoms, 245 k-points, 158 bands, k·p interpolation between the k-points): 2.9 min on 4 vCPUs (AMD EPYC)."]}}